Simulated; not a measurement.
{"formula": "Au5Al4", "space_group": "Immm", "property": "optical response and colour of a metal", "method": {"name": "r²SCAN", "program": "dft", "known_error": "In our tests on 21 metals, its reflectance near 633 nm missed the measured one by 4 percentage points in the median, but by 19 to 28 in copper, TiN and AuAl₂, and in an earlier test by 38 in VN."}, "notes": ["The spectrum is that of independent particles, without local fields or spin–orbit coupling. The free electrons' damping isn't calculated, but taken as 0.1 eV. The transitions between bands are smeared by 0.1 eV, and their lifetimes, which would smooth peaks and dips, are left out.", "A reflectance is a flat surface's at normal incidence, and the colour is that of its mirror reflection in daylight. They and ε are means over polarisations. The film is free-standing and has that mean ε, and the sunlight is AM1.5G. The sphere is far smaller than the wavelength, and a value for a range is a mean over photon energy.", "r²SCAN puts the filled d bands of Au too high, so any transitions from them begin too low, in a true metal by some tenths of an eV.", "The lowest plasmon is taken as the first energy at which ε₁ rises through zero with an ε₂ under 2, or under 5 if that zero is sharp. The strongest peak of energy loss can lie far higher. Over 8 eV ε₁ often grazes zero, so the plasmon can be many eV wide, and another zero could have counted. Its energy hasn't been tested against measurement."], "values": {"unscreened_plasma_energy_of_free_electrons_eV": 5.67, "least_unscreened_plasma_energy_over_polarisations_eV": 4.45, "polarisation_of_plasmon_and_onset": "along a", "lowest_plasmon_eV": 16.06, "interband_onset_eV": null, "reflectance_percent": {"450 nm": 68, "550 nm": 70, "633 nm": 71, "650 nm": 71}, "permittivity_at_633_nm": {"ε1": -15, "ε2": 31}, "interband_ε2": {"0.5 eV": 72, "0.75 eV": 53, "1 eV": 49, "1.25 eV": 46, "1.5 eV": 44, "2 eV": 29, "3 eV": 13, "5 eV": 4.4}, "plasmonic_quality_−ε1/ε2_at_633_nm": 0.5, "colour_CIELAB": {"L*": 87, "a*": 0, "b*": 2, "C*": 2}, "sunlight_absorbed_by_an_opaque_piece_percent": 29, "daylight_through_a_10_nm_film_percent": 16, "width_of_hyperbolic_range_eV": 0.0, "absorption_of_a_small_sphere_in_water_um2_per_um3": {"400 to 700 nm": 11, "700 to 1350 nm": 2.7}, "mean_interband_ε2_from_800_to_2500_nm": 51}, "structure": {"cell": {"a": 3.274, "b": 8.279, "c": 10.952}, "sites": [["Au", "2a", 0, 0, 0], ["Au", "4g", 0, 0.3359, 0], ["Au", "4i", 0, 0, 0.2931], ["Al", "8l", 0, 0.3177, 0.3453]], "relaxed_in": "r²SCAN", "starting_structure": "a calculated one from the Alexandria database"}, "ground_state": {"method": "r²SCAN", "program": "dft", "energy_above_hull_meV_per_atom": 88, "magnetic_order": "none"}, "notes_on_the_results": {"notes": ["The free electrons' plasma energy is 5.67 eV (6.9 along a, 4.4 along b and 5.5 along c). The plasmon is given for light polarised along a, where the crystal conducts best. That polarisation's ε₁ first rises through zero at 11.33 eV, but with an ε₂ of 2.2 that is too damped to count as a plasmon. With such a loss a zero counts only if its width is under a fifth of its energy, and this one's width is more than that energy. The lowest zero that is sharp, or has little loss, is the plasmon at 16.06 eV.", "For light polarised along a, the ε₂ of the transitions between bands is already over 1 at 0.3 eV, the lowest energy that is looked at, so no onset is given. A clear window, in which it stays under 1 just above the plasmon, is looked for only where the plasmon lies under 5 eV.", "At 633 nm, depending on the polarisation, it reflects 73% along a, 66% along b and 74% along c, a contrast of 8 points.", "The absorption of a small sphere of it in water has no strong, clear peak between 0.5 and 5 eV, but rises to 120 μm² per μm³ by 5 eV. The sphere's plasmon needs ε₁ near −3.5 and a small ε₂.", "From 0.82 eV to 1.70 eV, ε₁ is negative for one polarisation and positive for another. But to count as hyperbolic it has to be larger in size than ε₂ in both, and no such range is 0.05 eV wide. Within that stretch it comes nearest at 1.21 eV, where ε is −27 + 41i along a, 21 + 31i along b and −25 + 73i along c."]}, "run_times": {"this_property": ["r²SCAN single point with independent-particle optics (9 atoms, 432 k-points, 216-point k-mesh for the optics, 101 bands, k·p interpolation between the k-points): 72 s on 4 vCPUs (AMD EPYC)."]}}